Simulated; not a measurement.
{"formula": "YZrRhIr", "space_group": "P4mm", "property": "plasma frequency and Fermi velocity", "method": {"name": "r²SCAN", "program": "The DFT code and BoltzTraP2 26.3.1", "known_error": "In our tests on 28 metals, its plasma frequencies missed the measured ones by 13% in the median and were mostly too high, most of all in the magnets Fe and FeSn, at 1.7 and 2.6 times the measured."}, "notes": ["BoltzTraP2 interpolated the bands from 1575 irreducible k-points. The sums over the Fermi surface are at 300 K, without spin–orbit coupling. The plasma frequency is Drude's, unscreened. All electrons are taken to have one mean free path λ, which isn't calculated. Correlations that make electrons heavier are left out."], "structure": {"cell": {"a": 3.289, "c": 7.012}, "sites": [["Y", "1a", 0, 0, 0], ["Zr", "1a", 0, 0, 0.4982], ["Rh", "1b", 0.5, 0.5, 0.7208], ["Ir", "1b", 0.5, 0.5, 0.2744]], "relaxed_in": "r²SCAN", "starting_structure": "a calculated one from the Alexandria database"}, "values": {"plasma_frequency_eV": 5.13, "rms_fermi_velocity_1e5_m_per_s": 5.17, "resistivity_times_mean_free_path_1e-16_ohm_m2": 10.3, "lowest_plasma_frequency_eV": 4.81, "highest_plasma_frequency_eV": 5.73, "resistivity_times_mean_free_path_along_best_axis_1e-16_ohm_m2": 9.26, "resistivity_times_mean_free_path_along_worst_axis_1e-16_ohm_m2": 10.9}, "ground_state": {"method": "r²SCAN", "program": "dft", "energy_above_hull_meV_per_atom": 47, "magnetic_order": "none"}, "notes_on_the_results": {"notes": ["The plasma frequency is 4.81 eV in the ab plane and 5.73 along c, with a root mean square of 5.13. On their own k-mesh, these sums have 0.72 states per eV and atom at the Fermi level.", "The resistivity times λ is 10.9 × 10⁻¹⁶ Ω m² in the ab plane and 9.26 along c, with a harmonic mean of 10.3."]}, "run_times": {"this_property": ["r²SCAN single point with band energies, 6 runs (4 atoms, 576 k-points): from 13 s (bands at 105 k-points) to 30 s (bands at 320 k-points) on 4 vCPUs (AMD EPYC), summing to 2.4 min.", "r²SCAN single point with band energies (4 atoms, 576 k-points, bands at 1,575 k-points): 17 s on 16 vCPUs (AMD EPYC).", "BoltzTraP2, band interpolation and Boltzmann transport, 4 runs (4 atoms, 5 bands): from 10 s (252 irreducible k-points) to 29 s (1,575 irreducible k-points) on 4 vCPUs (AMD EPYC), summing to 67 s.", "Together these used 19 vCPU-minutes."]}}